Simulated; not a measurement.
{"formula": "TaSbO4", "space_group": "Pc", "property": "refractive index and optical absorption", "method": {"name": "r²SCAN by independent particles, moved to HSE06's gap, without excitons, local fields, phonons or spin–orbit coupling", "program": "dft", "known_error": "In our tests on 54 crystals with direct gaps over 1.2 eV, it missed the refractive index measured below the gap by 3% on average, while Abbe numbers were about a quarter too high, and absorption near the edge was often only half the measured."}, "notes": ["If p, d or f levels of Sb form a band edge, spin–orbit coupling mixes them, which can brighten a weak or forbidden transition, though not one that parity forbids, and can shrink the spread between polarisations.", "The onsets share the error of HSE06's gap. In our tests on 25 oxides of early transition metals to which it gave 2 to 4 eV, HSE06 missed the measured gap, mostly an edge of absorption, by 0.4 eV on average, and was usually too wide.", "Coordinates of k are in the reciprocal axes of the conventional cell.", "The remaining notes are on the crystal's structure and ground state.", "The gap in r²SCAN is typically 20 to 30% too narrow, by our tests."], "values": {"refractive_index_at_long_wavelengths": 2.24, "electronic_permittivity": 5.0, "refractive_index_at_589_nm": 2.32, "refractive_index_at_589_nm_by_polarisation": {"at 22° from c": 2.26, "along b": 2.28, "at 31° from a": 2.41}, "birefringence_at_long_wavelengths": 0.123, "birefringence_at_589_nm": 0.15, "abbe_number": 20, "onset_of_direct_absorption_at_1_per_μm_eV": 3.71, "onset_above_band_gap_eV": 0.2, "onset_of_direct_absorption_at_10_per_μm_eV": 4.28, "direct_absorption_at_589_nm_per_μm": 0, "efficiency_of_an_ideal_solar_cell_0.5_μm_thick_by_direct_absorption_percent": 0.5}, "measured": ["Measured on SbTaO4 (stibiotantalite, Pna21): refractive index 2.37 (at 589 nm, least principal value).", "Measured on SbTaO4 (stibiotantalite, Pna21): refractive index 2.46 (single crystal, at 589 nm, greatest principal value).", "Measured on SbTaO4 (stibiotantalite, Pna21): refractive index 2.457 (at 589 nm, greatest principal value, natural mineral).", "Measured on SbTaO4 (stibiotantalite, Pna21): refractive index 2.39 (single crystal, at 589 nm, least principal value).", "Measured on SbTaO4 (stibiotantalite, Pna21): size of the birefringence 0.08 (single crystal, at 589 nm)."], "structure": {"cell": {"a": 5.293, "b": 5.596, "c": 5.6, "beta": 99.09}, "sites": [["Ta", "2a", 0, 0.1634, 0], ["Sb", "2a", 0.4673, 0.3035, 0.5584], ["O", "2a", 0.2261, 0.0996, 0.7226], ["O", "2a", 0.2417, 0.4117, 0.1067], ["O", "2a", 0.7229, 0.3657, 0.8637], ["O", "2a", 0.8423, 0.0967, 0.2799]], "relaxed_in": "r²SCAN", "starting_structure": "a calculated one from the Alexandria database"}, "ground_state": {"method": "r²SCAN", "program": "dft", "energy_above_hull_meV_per_atom": 94, "magnetic_order": "none"}, "notes_on_the_results": {"notes": ["Every transition is moved up by 0.79 eV, which makes the least direct gap 3.71 eV, as in HSE06. The band gap in HSE06 is 3.51 eV, and without phonons nothing is absorbed between the two.", "The transition across r²SCAN's least direct gap, at a point near k = (0.49, 0.49, −0.1), is weak: its Kane energy 2|p|²/m is 0.75 eV, as a mean over polarisations. The first transition at that point whose mean Kane energy is 1 eV or more lies 1.89 eV higher.", "Some polarisation reaches 1 per μm at 3.71 eV, and at 4.06 eV all of them do, a spread of 0.35 eV. The first polarisation lies at 23° from a and the last along b, 90° apart.", "Up to 11 eV, the mean ε₂, smoothed by 0.1 eV, has peaks of 6.6 at 6.3 eV and 7.0 at 7.2 eV.", "The remaining notes are on the crystal's structure and ground state.", "The crystal lies 94 meV per atom above another structure of this formula, one from the Materials Project in space group Pnna."]}, "run_times": {"this_property": ["HSE06 single point with band energies (12 atoms, 60 k-points, bands at 6 k-points): 20 s on 16 vCPUs (Intel Xeon).", "r²SCAN single point with independent-particle optics (12 atoms, 96 k-points, 48-point k-mesh for the optics, 98 bands, k·p interpolation between the k-points): 36 s on 4 vCPUs (AMD EPYC).", "r²SCAN single point with independent-particle optics (12 atoms, 96 k-points, 1 k-point for the optics, 30 empty bands): 17 s on 4 vCPUs (AMD EPYC).", "Together these used 8.9 vCPU-minutes."]}}